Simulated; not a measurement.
{"material": "amorphous SiO₂/largely crystalline HfO₂ with an oxide layer of 75% Ca and 25% Li", "family": "dipole layers between amorphous silica and largely crystalline hafnia", "design": {"dopant": "Ca", "codopant": "Li", "share": 25}, "added_cations_1e14_per_cm2": {"Ca": 5.44, "Li": 1.81}, "method": "Learned potentials made this structure. NEP89 quenched the two films, and PET-MAD relaxed them, and then, with every mass set to 25 u, melted the middle of the stack at 5000 K, held it at 3200 K for 4.5 ps, cooled it to 1400 K in 9 ps and then to 100 K, and relaxed it. r²SCAN at 500 eV (PAW, Γ point, dipole correction) then relaxed it for up to 12 steps, towards 0.12 eV/Å. Atoms tagged 0 stayed where the potentials put them, and those tagged 2 moved as one body. The undoped stacks' and crystalline oxides' values were calculated beforehand in the DFT code, with the same PAW files. A threshold shift is the vacuum step of a blank, which is the same stack with a layer of HfO₂, less this stack's.", "check_against_measurements": "This method missed its check: for six elements, differences between mean shifts were 0.32 V off, where 0.25 was allowed and predicting no change gives 0.44. That supports a large change's direction, and not its size. The other quantities are unchecked. No measured shift was compared for Ca. No measured shift was compared for Li.", "limits": "There is no silicon channel, gate metal or fixed charge, and the layer was put at the interface by hand. The potentials have no explicit long-range electrostatics. PET-MAD's energies favour large dipoles more than r²SCAN's do, so it probably exaggerates differences between layers. The slab's free faces can set its gap. The melt's height is fixed by an assumed volume for each oxide, which the added thickness mostly repeats.", "note": "This is one small glass. Its step scatters from glass to glass by 0.6 to 1.2 V, depending on the layer, so only the mean of many is a prediction. A state's shares are as the DFT code divides it among the atoms, and another division would give other shares.", "zero_of_the_shifts": "The blank only adds HfO₂ to HfO₂, which should shift nothing, yet its vacuum step lies 0.26 ± 0.05 V from that of the stack with no layer, for an unknown cause. So the zero of these shifts is unsure by about that much, and those from the blank were mostly more negative than the measured ones.", "threshold_shift_of_all_cells_V": {"mean": -0.834, "standard_error": 0.082, "cells": 124, "mean_from_the_stack_with_no_layer": -0.563}, "r2SCAN": {"vacuum_step_hafnia_less_silica_eV": -0.761, "slab_gap_eV": 4.443, "highest_filled_state_shares": {"O": 0.94, "Si": 0.03, "Hf": 0.01, "Ca": 0.02, "Li": 0.0}, "lowest_empty_state_shares": {"O": 0.39, "Si": 0.0, "Hf": 0.61, "Ca": 0.0, "Li": 0.0}, "threshold_shift_V": -0.764, "largest_force_left_eV_per_angstrom": 0.11, "dopants": {"Ca": {"effective_coordination_number": 4.51, "oxygen_bond_angstrom": 2.346, "share_of_its_oxygens_on_Si": 0.47, "share_of_its_oxygens_on_Hf": 0.63}, "Li": {"effective_coordination_number": 2.63, "oxygen_bond_angstrom": 1.927, "share_of_its_oxygens_on_Si": 0.6, "share_of_its_oxygens_on_Hf": 0.4}}, "Si_O_Si_bridges": 44, "oxygens_on_one_Si": 9, "O_O_bonds": 0}, "structure_from_the_learned_potentials": {"cell_angstrom": [10.5, 10.5, 28.0], "elements": "O Si Si O O O Si O O O O Si O Si Si O Si Si O O O Si Si O O O O O O O O O Si O O O Si Si O O O Si O O O O Si O Si O Si O O O O Si O O Si Si O O Si Si O O Si O Si O O O Hf O O Hf O O Hf O O O Hf Hf Hf O O Hf O O Hf O O Hf O O O Hf O O O O O O Hf Hf O O O O O O O O O O O Hf Hf O O O O O O Hf Hf O O Hf O O Hf Hf Hf O O O O Hf O Hf Hf Hf O O O O O Ca Li Ca Ca Ca O Ca O Li Ca", "tags": "110111100111101011111011101101111001010000000011000001100111110010010000122122112221122122111222111111122111211212221221112122122211222221111221111111111111111", "positions_angstrom": [[1.611, 2.686, 9.579], [1.891, 8.134, 9.231], [0.545, 3.571, 8.734], [2.003, 4.568, 11.527], [10.245, 4.344, 9.879], [6.123, 2.951, 12.117], [4.977, 1.869, 11.711], [4.433, 6.752, 5.147], [5.133, 9.379, 5.643], [9.718, 0.506, 10.612], [4.856, 5.554, 9.373], [9.409, 5.404, 10.753], [3.336, 9.88, 14.637], [8.955, 9.348, 6.784], [9.039, 6.593, 15.408], [5.259, 4.156, 5.203], [2.22, 8.849, 11.5], [0.066, 0.654, 12.037], [1.32, 10.07, 12.24], [5.348, 0.95, 10.391], [2.204, 7.343, 12.273], [8.358, 6.497, 8.037], [4.491, 9.885, 13.53], [8.392, 4.583, 11.74], [3.514, 2.48, 11.419], [4.256, 7.725, 7.584], [8.782, 6.436, 9.625], [0.879, 8.395, 10.437], [6.817, 6.023, 7.961], [6.012, 5.591, 12.355], [8.743, 5.332, 14.534], [9.643, 0.664, 13.346], [6.331, 0.577, 9.157], [9.848, 2.943, 7.76], [9.446, 10.3, 7.998], [5.915, 9.21, 13.842], [4.066, 5.213, 5.581], [2.0, 2.994, 11.148], [5.896, 3.523, 7.613], [5.955, 1.586, 5.688], [10.474, 4.151, 5.47], [6.244, 3.152, 6.067], [1.408, 8.662, 7.821], [2.59, 8.597, 5.58], [10.284, 9.016, 5.858], [8.441, 7.936, 7.357], [6.75, 4.426, 11.605], [0.947, 2.096, 12.055], [6.064, 0.06, 6.301], [7.864, 3.404, 5.881], [1.165, 8.214, 6.287], [2.559, 4.74, 5.133], [1.379, 4.453, 7.637], [7.661, 1.53, 8.984], [4.876, 0.963, 13.058], [1.242, 4.994, 6.085], [0.971, 6.608, 6.116], [2.448, 6.606, 9.087], [1.403, 5.872, 12.352], [8.703, 0.271, 9.369], [7.322, 9.811, 9.645], [6.786, 4.128, 9.979], [9.262, 3.897, 6.545], [3.867, 6.323, 8.374], [3.781, 9.234, 12.2], [5.434, 0.229, 7.801], [4.122, 8.143, 5.986], [3.098, 8.966, 9.988], [6.134, 4.733, 8.675], [9.126, 5.378, 7.187], [7.634, 10.082, 6.144], [3.843, 5.244, 7.18], [3.917, 2.003, 17.194], [5.602, 7.656, 21.05], [5.6, 10.38, 20.856], [0.281, 2.25, 17.427], [9.101, 7.656, 21.048], [7.353, 5.17, 22.811], [0.356, 7.607, 17.503], [7.419, 3.738, 18.974], [9.104, 10.379, 20.857], [0.351, 2.729, 22.861], [9.101, 3.877, 22.438], [9.077, 4.828, 18.671], [7.317, 2.218, 17.386], [3.85, 5.17, 22.811], [9.099, 2.405, 21.048], [3.944, 7.407, 17.309], [3.85, 7.978, 22.863], [7.351, 2.728, 22.867], [9.117, 10.165, 18.768], [0.367, 1.025, 19.195], [9.056, 6.192, 17.096], [9.103, 9.126, 22.44], [0.352, 7.978, 22.863], [0.352, 10.421, 22.814], [5.802, 6.159, 17.211], [1.954, 4.992, 18.783], [5.598, 8.65, 17.156], [3.737, 2.491, 15.287], [7.419, 6.282, 19.187], [7.306, 9.02, 19.037], [0.418, 9.022, 18.985], [0.35, 5.171, 22.811], [2.102, 3.876, 22.438], [7.322, 7.628, 17.544], [3.862, 6.002, 19.044], [5.635, 0.822, 17.158], [7.351, 10.419, 22.814], [3.84, 1.015, 19.156], [7.312, 1.966, 15.341], [9.103, 5.13, 20.854], [2.661, 3.502, 17.735], [2.102, 10.379, 20.857], [5.602, 5.13, 20.855], [5.602, 2.405, 21.051], [7.376, 1.032, 19.146], [5.602, 3.877, 22.438], [7.351, 6.541, 21.338], [3.827, 8.931, 18.915], [1.5, 5.569, 13.899], [0.264, 6.302, 19.176], [2.102, 2.404, 21.049], [9.017, 3.455, 17.079], [3.852, 2.729, 22.864], [3.851, 1.29, 21.339], [5.773, 4.924, 18.739], [7.352, 7.978, 22.865], [2.1, 5.13, 20.855], [2.102, 9.126, 22.439], [0.307, 3.753, 18.846], [9.091, 8.741, 17.324], [0.35, 6.54, 21.337], [5.602, 9.126, 22.44], [0.35, 1.29, 21.338], [2.101, 7.656, 21.047], [3.851, 10.42, 22.815], [2.111, 8.598, 17.069], [5.44, 3.355, 17.535], [2.136, 10.096, 18.69], [3.898, 6.829, 15.423], [7.35, 1.29, 21.34], [3.851, 6.541, 21.337], [5.554, 10.074, 18.738], [0.725, 2.79, 15.554], [10.42, 6.15, 11.751], [2.034, 0.911, 17.1], [7.739, 7.623, 15.409], [1.868, 6.086, 17.138], [2.486, 4.482, 15.484], [4.837, 9.048, 10.665], [2.002, 1.175, 14.592], [5.898, 6.879, 14.194], [2.069, 7.823, 14.64], [10.433, 7.45, 15.404], [9.164, 3.199, 14.58], [9.165, 0.939, 17.174], [5.554, 2.219, 14.55], [7.872, 10.264, 14.743]]}, "structure_after_r2SCAN": {"cell_angstrom": [10.5, 10.5, 28.0], "elements": "O Si Si O O O Si O O O O Si O Si Si O Si Si O O O Si Si O O O O O O O O O Si O O O Si Si O O O Si O O O O Si O Si O Si O O O O Si O O Si Si O O Si Si O O Si O Si O O O Hf O O Hf O O Hf O O O Hf Hf Hf O O Hf O O Hf O O Hf O O O Hf O O O O O O Hf Hf O O O O O O O O O O O Hf Hf O O O O O O Hf Hf O O Hf O O Hf Hf Hf O O O O Hf O Hf Hf Hf O O O O O Ca Li Ca Ca Ca O Ca O Li Ca", "tags": "110111100111101011111011101101111001010000000011000001100111110010010000122122112221122122111222111111122111211212221221112122122211222221111221111111111111111", "positions_angstrom": [[1.621, 2.663, 9.541], [1.887, 8.145, 9.232], [0.545, 3.571, 8.734], [2.04, 4.569, 11.424], [10.251, 4.333, 9.877], [6.163, 2.893, 12.079], [4.994, 1.836, 11.687], [4.433, 6.752, 5.147], [5.133, 9.379, 5.643], [9.743, 0.531, 10.582], [4.855, 5.547, 9.367], [9.424, 5.401, 10.746], [3.449, 9.813, 14.63], [8.955, 9.348, 6.784], [9.163, 6.514, 15.283], [5.259, 4.156, 5.203], [2.233, 8.854, 11.48], [0.099, 0.672, 12.005], [1.359, 10.096, 12.217], [5.349, 0.902, 10.37], [2.234, 7.329, 12.21], [8.358, 6.497, 8.037], [4.565, 9.832, 13.49], [8.404, 4.562, 11.704], [3.541, 2.462, 11.385], [4.256, 7.725, 7.584], [8.797, 6.437, 9.621], [0.873, 8.399, 10.435], [6.817, 6.023, 7.961], [6.011, 5.526, 12.335], [8.884, 5.256, 14.406], [9.669, 0.687, 13.302], [6.349, 0.572, 9.141], [9.848, 2.943, 7.76], [9.446, 10.3, 7.998], [6.0, 9.167, 13.747], [4.066, 5.213, 5.581], [2.032, 2.988, 11.097], [5.896, 3.523, 7.613], [5.955, 1.586, 5.688], [10.474, 4.151, 5.47], [6.244, 3.152, 6.067], [1.408, 8.662, 7.821], [2.59, 8.597, 5.58], [10.284, 9.016, 5.858], [8.441, 7.936, 7.357], [6.77, 4.381, 11.585], [0.974, 2.113, 12.014], [6.064, 0.06, 6.301], [7.864, 3.404, 5.881], [1.165, 8.214, 6.287], [2.559, 4.74, 5.133], [1.379, 4.453, 7.637], [7.666, 1.538, 8.97], [4.909, 0.916, 13.014], [1.242, 4.994, 6.085], [0.971, 6.608, 6.116], [2.453, 6.62, 9.087], [1.453, 5.852, 12.292], [8.713, 0.283, 9.36], [7.344, 9.814, 9.633], [6.786, 4.1, 9.961], [9.262, 3.897, 6.545], [3.867, 6.323, 8.374], [3.803, 9.216, 12.171], [5.434, 0.229, 7.801], [4.122, 8.143, 5.986], [3.079, 9.009, 9.961], [6.134, 4.733, 8.675], [9.126, 5.378, 7.187], [7.634, 10.082, 6.144], [3.843, 5.244, 7.18], [4.036, 1.897, 17.065], [5.722, 7.542, 20.918], [5.721, 10.265, 20.725], [0.392, 2.147, 17.302], [9.221, 7.542, 20.917], [7.473, 5.056, 22.679], [0.471, 7.508, 17.393], [7.536, 3.645, 18.84], [9.224, 10.265, 20.725], [0.471, 2.615, 22.729], [9.221, 3.763, 22.306], [9.199, 4.728, 18.541], [7.419, 2.14, 17.279], [3.97, 5.056, 22.68], [9.22, 2.291, 20.917], [4.063, 7.316, 17.21], [3.971, 7.864, 22.732], [7.471, 2.614, 22.735], [9.232, 10.068, 18.639], [0.481, 0.922, 19.059], [9.177, 6.095, 16.962], [9.223, 9.012, 22.308], [0.472, 7.864, 22.731], [0.472, 10.306, 22.682], [5.923, 6.056, 17.075], [2.073, 4.887, 18.656], [5.72, 8.55, 17.033], [3.853, 2.422, 15.172], [7.541, 6.176, 19.055], [7.42, 8.919, 18.917], [0.537, 8.92, 18.867], [0.47, 5.056, 22.68], [2.222, 3.762, 22.306], [7.441, 7.529, 17.431], [3.983, 5.908, 18.921], [5.762, 0.717, 17.02], [7.471, 10.305, 22.682], [3.959, 0.906, 19.017], [7.4, 1.922, 15.237], [9.223, 5.016, 20.722], [2.805, 3.409, 17.623], [2.222, 10.265, 20.725], [5.722, 5.016, 20.724], [5.722, 2.291, 20.919], [7.494, 0.933, 19.017], [5.722, 3.762, 22.306], [7.471, 6.427, 21.206], [3.946, 8.827, 18.791], [1.612, 5.511, 13.823], [0.375, 6.196, 19.048], [2.222, 2.29, 20.917], [9.136, 3.356, 16.959], [3.972, 2.615, 22.732], [3.971, 1.176, 21.208], [5.891, 4.831, 18.611], [7.472, 7.864, 22.734], [2.221, 5.016, 20.723], [2.222, 9.012, 22.307], [0.431, 3.652, 18.71], [9.206, 8.637, 17.218], [0.471, 6.426, 21.205], [5.722, 9.012, 22.308], [0.47, 1.176, 21.207], [2.221, 7.542, 20.915], [3.971, 10.306, 22.683], [2.225, 8.499, 16.958], [5.546, 3.251, 17.434], [2.25, 9.994, 18.558], [4.008, 6.755, 15.322], [7.471, 1.176, 21.208], [3.971, 6.427, 21.206], [5.674, 9.972, 18.606], [0.848, 2.708, 15.443], [10.449, 6.13, 11.741], [2.147, 0.819, 16.972], [7.859, 7.538, 15.298], [1.983, 5.987, 17.018], [2.621, 4.406, 15.379], [4.8, 9.212, 10.598], [2.113, 1.102, 14.494], [5.983, 6.839, 14.141], [2.185, 7.753, 14.577], [10.544, 7.387, 15.293], [9.276, 3.11, 14.496], [9.274, 0.829, 17.025], [5.661, 2.184, 14.455], [7.937, 10.216, 14.7]]}, "run_times": ["melt and quench of 2 cells with the learned potential PET-MAD, 64 runs (159 atoms): 1,928 to 5,851 s each on 4 vCPUs (AMD EPYC, Intel Xeon).", "r²SCAN relaxation, 124 runs (159 atoms): 124 to 1,254 s each on 16 vCPUs (AMD EPYC, Intel Xeon).", "HSE06 single point, 4 runs (159 atoms): 362 to 1,818 s each on 16 vCPUs (AMD EPYC, Intel Xeon)."]}